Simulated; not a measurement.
{"formula": "Zr2BiAs", "space_group": "R3m", "property": "relaxed structure and formation energy", "method": {"name": "r²SCAN", "program": "our DFT code", "known_error": "On compounds other than oxides and halides in our tests, it missed measured formation enthalpies by 0.06 eV per atom and volumes by 1.6% on average. Its competing phases and elements may have used any of our builds. Put on one zero, their energies agreed within 0.13 meV per atom in nine of ten, but about one magnetic run in fifty ended in another state."}, "notes": ["A learned potential took the relaxation's first steps, and DFT finished it. No distortion of lower symmetry was looked for, except any that an order of spins or orbitals brings, so the crystal may be unstable against one.", "The hull is built from a list of measured and predicted phases of these elements, in the same method. Most of those were relaxed by a learned potential and then loosely by DFT, which in a few left the potential's cell as it was.", "In our tests the cohesive energies of 22 transition metals missed by 0.4 eV per atom on average, and a compound carries its elements' errors in proportion.", "Without spin–orbit coupling, which lowers free atoms of Tl, Pb, Bi and Po, the cohesive energy is too high.", "The states at the Fermi level are averaged over about 0.1 eV.", "A label such as Zr1 counts that element's sites, in the structure's order."], "structure": {"cell": {"a": 3.923, "c": 20.838}, "sites": [["Zr", "3a", 0, 0, 0], ["Zr", "3a", 0, 0, 0.1945], ["Bi", "3a", 0, 0, 0.4297], ["As", "3a", 0, 0, 0.5986]], "relaxed_in": "r²SCAN", "before_relaxation": {"source": "a calculated one from the Alexandria database", "space_group": "R3m", "cell": {"a": 3.934, "c": 20.973}, "sites": [["Zr", "3a", 0, 0, 0], ["Zr", "3a", 0, 0, 0.1951], ["Bi", "3a", 0, 0, 0.4303], ["As", "3a", 0, 0, 0.5987]]}}, "values": {"formation_energy_eV_per_atom": -0.923, "energy_above_hull_meV_per_atom": 46, "cohesive_energy_eV_per_atom": 5.06, "band_gap_eV": 0.0, "states_at_fermi_level_per_eV_per_atom": 0.09, "unenhanced_sommerfeld_coefficient_mJ_per_K2_per_mol_of_atoms": 0.21, "density_g_per_cm3": 8.37, "volume_Å3_per_atom": 23.14, "magnetic_order": "none", "formation_energy_with_spin_orbit_eV_per_atom": -0.91, "band_gap_with_spin_orbit_eV": 0.0, "states_at_fermi_level_with_spin_orbit_per_eV_per_atom": null, "dimensions_of_bonding": 3, "is_polar": true, "nearest_neighbours_Å": {"Zr–As": 2.67, "Zr–Bi": 3.03}, "neighbours": {"Zr1": "3 As at 2.67 Å, 3 Bi at 3.03 Å and 3 Zr at 3.67 Å", "Zr2": "3 As at 2.70 Å, 3 Bi at 3.05 Å and 3 Zr at 3.67 Å", "Bi": "6 Zr (3 at 3.03 and 3 at 3.05 Å) [trigonal prism]", "As": "6 Zr (3 at 2.67 and 3 at 2.70 Å) [AsZr₆ octahedron, angles 86 to 94°]"}, "shortest_distances_of_other_pairs_Å": {"Bi–Bi": 3.92}, "lowest_mixture_of_other_formulas": [{"formula": "ZrAs", "space_group": "P6_3/mmc", "share_of_atoms": 0.5, "formation_energy_eV_per_atom": -1.332, "structure_is_from": "the Materials Project"}, {"formula": "ZrBi", "space_group": "Cmcm", "share_of_atoms": 0.5, "formation_energy_eV_per_atom": -0.477, "structure_is_from": "the Materials Project"}], "energy_above_that_mixture_meV_per_atom": -19}, "notes_on_the_results": {"notes": ["The values with spin–orbit coupling rest on a further run, with no atom moved. All the others leave it out. In our tests on six compounds, our DFT code and VASP differed by 0.01 eV per atom on average in the coupling's effect on the formation energy. The states vary steeply with energy near the Fermi level, so their average can be far from the density at that level itself.", "Through its 3 As, each Zr shares edges with 3 Zr, and corners with 9 Zr (Zr–As–Zr 93 to 179°). That count leaves out Bi.", "The formation energy is relative to ω-Zr (lower in r²SCAN than its usual form), rhombohedral Bi and black As (not its usual form).", "The crystal lies 46 meV per atom above another structure of this formula, one from OQMD in space group P6_3/mmc. That structure has a formation energy of −0.968 eV per atom and 23.2 Å³ per atom, and is listed with 8 atoms in its primitive cell. On its own mesh of k-points, that structure's gap is zero in r²SCAN.", "No lower state came from starting with parallel spins.", "It has no gap, as the valence and conduction bands overlap, by at least 0.24 eV.", "With spin–orbit coupling it has no gap, as the valence and conduction bands overlap by at least 0.15 eV. Without it there is none, as they overlap by at least 0.24 eV. The two overlaps come from different k-points, so a change in them needn't all be the coupling's."]}, "run_times": {"relaxation_and_ground_state": ["The learned potential PET-MAD, first guess at the structure, which DFT may not use (4 atoms): 13 s on 4 vCPUs (AMD EPYC).", "Our DFT code, r²SCAN single point, 4 runs (4 atoms): from 7 s (392 k-points, light settings) to 15 s (392 k-points, spin-polarised, light settings) on 4 vCPUs (Intel Xeon), summing to 46 s.", "Our DFT code, r²SCAN relaxation (4 atoms, 500 k-points, 4 steps): 21 s on 4 vCPUs (Intel Xeon).", "Our DFT code, r²SCAN relaxation (4 atoms, 2,704 k-points, 4 steps): 14 s on 16 vCPUs (AMD EPYC).", "Our DFT code, r²SCAN single point with band energies, 3 runs (4 atoms, 500 k-points): from 14 s (bands at 18 k-points) to 18 s (bands at 30 k-points) on 4 vCPUs (Intel Xeon), summing to 49 s.", "Our DFT code, r²SCAN single point with band energies (4 atoms, 500 k-points, bands at 838 k-points): 8 s on 16 vCPUs (AMD EPYC).", "Our DFT code, r²SCAN single point with density of states (4 atoms, 1,728 k-points): 28 s on 4 vCPUs (Intel Xeon).", "Our DFT code, r²SCAN+SOC single point with density of states (4 atoms, 1,728 k-points): 18 s on 16 vCPUs (AMD EPYC).", "Our DFT code, r²SCAN+SOC single point with band energies (4 atoms, 1,728 k-points, bands at 11 k-points): 22 s on 16 vCPUs (Intel Xeon).", "Together these used 27 vCPU-minutes."]}}